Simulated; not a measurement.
{"formula": "YSc3O6", "space_group": "Ia-3", "property": "point defect", "of": {"defect": "interstitial H"}, "method": {"name": "HSE06 supercell at one k-point, with the atoms relaxed from where r²SCAN left them after a search in PBEsol, and corrected for its size, with r²SCAN's changes of energy in a larger supercell of 160 atoms", "program": "VASP 6.6.1, with our DFT code for the band gap and the permittivities, and pydefect 0.10.1 for the correction", "known_error": "Hydrogen's levels were 0.09 eV from measured ones on average in eight semiconductors, though in wide gaps it came out deep where a shallow state is also seen; those tests had no larger supercell and no relaxation in the hybrid."}, "notes": ["Only its likeliest places were calculated, so a lower one may have been missed. Only the nearest neighbours are listed, so longer bonds may be left out.", "The remaining notes are on the crystal's structure and ground state.", "The gap in r²SCAN is typically 20 to 30% too narrow, by our tests."], "caution": "Some of these results are doubtful; see the notes after them.", "structure": {"cell": {"a": 10.032}, "sites": [["Y", "8a", 0, 0, 0], ["Sc", "24d", 0.2804, 0, 0.25], ["O", "48e", 0.1022, 0.1484, 0.6318]], "relaxed_in": "r²SCAN", "starting_structure": "an ordered model of a disordered alloy, made by putting other elements into a structure from the Materials Project or the Crystallography Open Database and relaxing it with the learned potential PET-OMat"}, "values": {"host_band_gap_eV": 5.43, "stable_charges": [1, -1], "transition_levels": [{"charges": "+1/-1", "above_valence_band_eV": 3.59, "below_conduction_band_eV": 1.83}]}, "ground_state": {"method": "r²SCAN", "program": "our DFT code", "energy_above_hull_meV_per_atom": 33, "magnetic_order": "none"}, "notes_on_the_results": {"notes": ["Charges from +1 to −1 were calculated, in a supercell of 80 atoms whose images lie 10.0 Å apart. There, at one mean-value k-point, away from Γ, VASP relaxed 13 defect structures with PBEsol, and then, with r²SCAN, the best at each charge that the defect held. A relaxation stops, often at its first step in the second functional, once it is predicted to gain under 4 meV more in the first or 8 meV in the second, and that gain is counted. One that runs out of steps may have up to 50 meV left. The size correction (after Kumagai and Oba) uses a static permittivity of 17.1.", "VASP then relaxed the perfect cell and four of the defect's structures in HSE06, on the same lattice. The perfect cell's atoms moved by up to 0.01 Å, which gained 0.01 eV, and the defect's structures were given the same moves beforehand. The valence-band top is the perfect cell's highest level, moved by r²SCAN's step from its k-point to the true top. The gap of 5.43 eV is HSE06's by our DFT code on r²SCAN's structure, plus the 0.02 eV by which relaxing widened it at the cell's k-point.", "With r²SCAN, VASP also relaxed the states that are stable or nearly so in a larger supercell, of 160 atoms whose images lie 14.2 Å apart, and corrected them likewise. That changed their energies by 0.00 eV at +1, 0.00 eV at 0 and −0.05 eV at −1. HSE06 wasn't run in that cell, and its energies at those charges are given the same changes.", "As the Fermi level rises through the gap, the defect's charge goes from +1 to −1. (+1/−1) lies 3.59 eV above the valence-band top and 1.83 eV below the conduction-band bottom. It takes more than one electron at once (negative U), and there the charge 0 lies 1.62 eV higher.", "Counting from the valence-band top, the study from r²SCAN's energies, in HSE06's gap of 5.41 eV on r²SCAN's structure, has (+1/−1) at 3.44 eV.", "At a charge of +1, it has 1 O at 1.01 Å. At a charge of −1, it has 3 Sc at 2.15 Å, 1 Y at 2.20 Å and 6 O at 2.35 to 2.47 Å.", "The defect's own relaxation in HSE06 gained 0.02 eV at +1, 0.02 eV at 0 and 0.00 eV at −1.", "From H₂ gas at 1000 K and 1 bar, whatever else that would form, H⁺ costs −1.94 eV with the Fermi level at the valence-band top.", "HSE06 often makes so wide a gap too narrow, by a few tenths of an eV or, in the widest, by over 2 eV, so levels may lie further from one edge or both than is given, and one just inside the true gap may be missed."]}, "run_times": {"this_property": ["Our DFT code, r²SCAN single point (40 atoms, 3×3×3 k-mesh): 6 s on 16 vCPUs (AMD EPYC).", "Our DFT code, HSE06 single point with band energies (40 atoms, 3×3×3 k-mesh, bands at 4 k-points): 2.9 min on 16 vCPUs (AMD EPYC).", "Our DFT code, r²SCAN single point with band energies (40 atoms, 32 k-points, bands at 4 k-points): 40 s on 4 vCPUs (Intel Xeon Platinum 8259CL).", "Our DFT code, r²SCAN DFPT Γ-point phonons, permittivity and Born charges with their ground state (40 atoms, 3×3×3 k-mesh, further k-points of its own for the field's response): 1.7 min on 16 vCPUs (AMD EPYC).", "pydefect, finite-size charge corrections, 23 runs: 2 to 5 s each on 4 vCPUs (AMD EPYC), summing to 66 s.", "Its runs, timed or not, include those on the perfect crystal, and the semilocal search for the defect's structures."]}}